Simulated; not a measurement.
{"material": "Fm-3m Co₂FeAl(100) on Fm-3m ThP(100)", "family": "joints between two conductors", "design": {"substrate": "ThP", "film": "Co2FeAl", "fit": 1}, "method": "One abrupt interface between two stoichiometric slabs in vacuum, at 0 K, with the film strained to the substrate. Indices are on the axes of each space group's standard setting. Each crystal was relaxed beforehand in r²SCAN+rVV10 in VASP. The learned potential PET-MAD ranked its faces and endings, and with D3 chose the arrangement, and but for magnetic metals and some other magnets set the film's thinning and inner displacements and each slab's far face, which DFT holds as they are. r²SCAN+rVV10 in our DFT code (PAW, 480 eV, dipole correction) relaxed up to 6 Å on each side of the interface, and the same atoms of each slab alone, for up to three pairs of endings. The values are those of the pair with the highest work of separation less the cost of its two cuts, which is the potential's less what the bare slabs gain in DFT.", "check_against_measurements": {"summary": "The works were compared with published values for 30 pairs. The 6 pairs of solid elements, whose values rest on estimated surface energies, were 0.27 J/m² off (root mean square), but the 24 of a metal on a carbide, nitride or boride, mostly measured as liquid drops and then raised by 28% (the median by which the solid metals' calculated surface energies exceed their liquids' measured surface tensions), were 1.3 J/m² too high on average, and their differences hardly beat predicting none (1.15 against 1.26 J/m²). The work functions of 41 faces, nearly all of elements, were 0.31 eV off, and 0.11 eV too low on average. Works between other compounds, and the distance, are unchecked. About a fifth of the library was added after this comparison: most of its magnets, ordered alloys and semimetals, every crystal of over 24 atoms, and those with Pr, Nd or a noble gas.", "properties": {"work of separation": {"bar": "missed, with an error in a change of 1.18 J/m², against a bar of 0.45 and 1.44 for predicting no change", "least_change_taken_as_resolved": "1.45 J/m²"}, "contact potential": {"bar": "missed, with an error in a change of 0.41 eV, against a bar of 0.30 and 0.82 for predicting no change", "least_change_taken_as_resolved": "0.45 eV"}}}, "warnings": ["Nothing tests how far the two crystals would react in time, or whether this interface could be grown. Other faces, endings or oxygen contents can give very different values."], "substrate": {"formula": "ThP", "space_group": "Fm-3m", "lattice_lengths_A": [5.854, 5.854, 5.854], "face": "(100)", "cells_in_the_ending": 1, "outer_planes_before_relaxing": "ThP, ThP at 2.9 Å", "on_the_relaxed_bare_face": "each element's outermost atom lies at a depth of 0.0 Å for P and 0.2 Å for Th", "bare_work_function_eV": 2.93}, "film": {"formula": "Co2FeAl", "space_group": "Fm-3m", "lattice_lengths_A": [5.644, 5.644, 5.644], "face": "(100)", "cells_in_the_ending": 1, "outer_planes_before_relaxing": "Co₂, FeAl at 1.4 Å, Co₂ at 2.8 Å", "on_the_relaxed_bare_face": "each element's outermost atom lies at a depth of 0.0 Å for Co, 1.4 Å for Al and 1.5 Å for Fe", "note": "The lattice lengths are the unstrained crystal's, and the bare levels the strained film's.", "bare_work_function_eV": 4.27}, "fit": "1 cell of Co₂FeAl(100) on 1 of ThP(100), with [01-1] along [011], in 17.1 Å² and 28 atoms; the film is strained by +3.7% and +3.7% in the plane and −4.1% along its normal", "values": {"work_of_separation_J_per_m2": 3.83, "shortest_distance_across_A": 2.39, "contact_potential_eV": 1.34}, "standard_errors": {}, "definitions": {"work_of_separation_J_per_m2": "The energy to part the interface into two relaxed slabs, with the film still strained.", "shortest_distance_across_A": "The shortest distance between an atom of the substrate and one of the film.", "contact_potential_eV": "The film's work function less the substrate's, on the bare faces that join."}, "search": ["the learned potential PET-MAD, with D3's dispersion, relaxed 32 placings of 2 pairs of endings, and has a work of separation of 3.82 J/m² for this one", "ThP ends, before relaxing and in one cell of its face, in ThP, ThP at 2.9 Å", "Co₂FeAl ends, before relaxing and in one cell of its face, in Co₂, FeAl at 1.4 Å, Co₂ at 2.8 Å", "the potential has no spin, and was given Ni in place of Co and Cr in place of Fe", "in the search, ferromagnetic Co₂FeAl kept its bulk's structure throughout"], "other_endings": ["in the same DFT with Co₂FeAl ending in FeAl, Co₂ at 1.4 Å, FeAl at 2.8 Å, which ranks 2.05 J/m² behind: contact potential +0.95 eV and work of separation 1.63 J/m², with a bare work function of 3.88 eV for Co₂FeAl and Fe–P nearest across (its joined cell's furthest atom, of Co, moved 0.15 Å)"], "bonding": "shortest distance across 2.39 Å (Co–P, the film's atom first); contacts within 1.17 times their covalent radii and 0.7 Å of both atoms' shortest: Co–P 23.3 per nm² at 2.39 Å, Fe–P 5.8 per nm² at 2.62 Å, Co–Th 23.3 per nm² at 2.85 Å, Al–Th 5.8 per nm² at 3.38 Å", "structure": {"cell_A": [[4.14, 0.0, 0.0], [0.0, 4.14, 0.0], [0.0, 0.0, 35.84]], "symbols": "Th P Th P Th P Th P Fe Al Co Co Fe Al Co Co Fe Al Co Co Fe Al Co Co Fe Al Co Co", "substrate_atoms": 8, "positions_from_the_learned_potential_A": [[2.08, 2.07, 6.72], [0.01, 4.14, 6.51], [0.0, 0.0, 9.5], [2.07, 2.07, 9.49], [2.07, 2.07, 12.42], [0.0, 0.0, 12.34], [0.01, 4.13, 15.12], [2.08, 2.06, 15.89], [2.08, 2.06, 29.33], [0.01, 4.13, 29.33], [2.08, 4.13, 27.98], [0.01, 2.06, 27.98], [0.01, 4.13, 26.62], [2.08, 2.06, 26.62], [0.01, 2.06, 25.27], [2.08, 4.13, 25.27], [2.08, 2.06, 23.92], [0.01, 4.13, 23.92], [2.08, 4.13, 22.56], [0.01, 2.06, 22.56], [0.01, 4.13, 21.21], [2.08, 2.06, 21.21], [0.01, 2.06, 19.86], [2.08, 4.13, 19.86], [2.08, 2.06, 18.51], [0.01, 4.13, 18.51], [2.08, 4.13, 17.15], [0.01, 2.06, 17.15]], "relaxed_positions_A": [[2.08, 2.07, 6.72], [0.01, 4.14, 6.51], [0.0, 0.0, 9.5], [2.07, 2.07, 9.49], [2.07, 2.07, 12.33], [0.0, -0.0, 12.36], [0.01, 4.13, 15.22], [2.08, 2.06, 15.99], [2.08, 2.06, 29.45], [0.01, 4.13, 29.45], [2.08, 4.13, 28.1], [0.01, 2.06, 28.1], [0.01, 4.13, 26.74], [2.08, 2.06, 26.74], [0.01, 2.06, 25.39], [2.08, 4.13, 25.39], [2.08, 2.06, 24.04], [0.01, 4.13, 24.04], [2.08, 4.13, 22.69], [0.01, 2.06, 22.69], [0.01, 4.13, 21.32], [2.08, 2.06, 21.31], [0.01, 2.06, 19.94], [2.08, 4.13, 19.94], [2.08, 2.06, 18.61], [0.01, 4.13, 18.6], [2.08, 4.13, 17.18], [0.01, 2.06, 17.18]], "largest_force_eV_per_A": 0.05}, "run_times": ["structure search with the learned potential PET-MAD and D3 (28 atoms): 93 s on 16 vCPUs (AMD EPYC).", "r²SCAN+rVV10 relaxation of a slab in our DFT code, 5 runs (8 to 28 atoms): 22 to 1,535 s each on 16 vCPUs (AMD EPYC, Intel Xeon).", "r²SCAN+rVV10 single point of a slab in our DFT code, 5 runs (8 to 28 atoms): 14 to 484 s each on 16 vCPUs (AMD EPYC, Intel Xeon)."]}